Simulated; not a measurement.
{"material": "amorphous SiO₂/largely crystalline HfO₂ with an oxide layer of 75% Li and 25% Ca", "family": "dipole layers between amorphous silica and largely crystalline hafnia", "design": {"dopant": "Li", "codopant": "Ca", "share": 25}, "added_cations_1e14_per_cm2": {"Ca": 1.81, "Li": 5.44}, "method": "Learned potentials made this structure. NEP89 quenched the two films, and PET-MAD relaxed them, and then, with every mass set to 25 u, melted the middle of the stack at 5000 K, held it at 3200 K for 4.5 ps, cooled it to 1400 K in 9 ps and then to 100 K, and relaxed it. r²SCAN at 500 eV (PAW, Γ point, dipole correction) then relaxed it for up to 12 steps, towards 0.12 eV/Å. Atoms tagged 0 stayed where the potentials put them, and those tagged 2 moved as one body. The undoped stacks' and crystalline oxides' values were calculated beforehand in the DFT code, with the same PAW files. A threshold shift is the vacuum step of a blank, which is the same stack with a layer of HfO₂, less this stack's.", "check_against_measurements": "This method missed its check: for six elements, differences between mean shifts were 0.32 V off, where 0.25 was allowed and predicting no change gives 0.44. That supports a large change's direction, and not its size. The other quantities are unchecked. No measured shift was compared for Ca. No measured shift was compared for Li.", "limits": "There is no silicon channel, gate metal or fixed charge, and the layer was put at the interface by hand. The potentials have no explicit long-range electrostatics. PET-MAD's energies favour large dipoles more than r²SCAN's do, so it probably exaggerates differences between layers. The slab's free faces can set its gap. The melt's height is fixed by an assumed volume for each oxide, which the added thickness mostly repeats.", "note": "This is one small glass. Its step scatters from glass to glass by 0.6 to 1.2 V, depending on the layer, so only the mean of many is a prediction. A state's shares are as the DFT code divides it among the atoms, and another division would give other shares.", "zero_of_the_shifts": "The blank only adds HfO₂ to HfO₂, which should shift nothing, yet its vacuum step lies 0.26 ± 0.05 V from that of the stack with no layer, for an unknown cause. So the zero of these shifts is unsure by about that much, and those from the blank were mostly more negative than the measured ones.", "threshold_shift_of_all_cells_V": {"mean": -0.872, "standard_error": 0.086, "cells": 127, "mean_from_the_stack_with_no_layer": -0.613}, "r2SCAN": {"vacuum_step_hafnia_less_silica_eV": 0.034, "slab_gap_eV": 3.936, "highest_filled_state_shares": {"Si": 0.0, "O": 0.95, "Hf": 0.04, "Ca": 0.0, "Li": 0.0}, "lowest_empty_state_shares": {"Si": 0.25, "O": 0.65, "Hf": 0.02, "Ca": 0.02, "Li": 0.07}, "threshold_shift_V": -1.818, "largest_force_left_eV_per_angstrom": 0.082, "dopants": {"Ca": {"effective_coordination_number": 3.71, "oxygen_bond_angstrom": 2.277, "share_of_its_oxygens_on_Si": 0.75, "share_of_its_oxygens_on_Hf": 0.25}, "Li": {"effective_coordination_number": 3.1, "oxygen_bond_angstrom": 1.948, "share_of_its_oxygens_on_Si": 0.44, "share_of_its_oxygens_on_Hf": 0.62}}, "Si_O_Si_bridges": 43, "oxygens_on_one_Si": 10, "O_O_bonds": 0}, "structure_from_the_learned_potentials": {"cell_angstrom": [10.5, 10.5, 28.0], "elements": "Si Si Si O O Si O Si O O O O O Si O Si O Si O O O Si O O Si O O O O O Si Si Si O Si Si O Si O O O O Si O Si O O O O O Si Si O O O Si Si O O O Si O O Si O O O O O O O O O O Hf O Hf Hf Hf O O Hf O O O O O O Hf Hf O Hf Hf O O Hf Hf O O Hf Hf Hf O O O Hf O Hf O Hf Hf O O O O O Hf O O Hf O O O O O O O O O O Hf O O O O O Hf O O Hf O O O Hf Ca Li Ca Li Li O O Li O Li Li O O", "tags": "0111111110000101010111011111001000110011111001111100000000010000100101112111222211211221122121221212212121112212111211221111212112112221212222211111111111111", "positions_angstrom": [[6.223, 4.49, 6.636], [6.372, 4.694, 9.666], [8.302, 2.572, 10.686], [0.101, 4.07, 14.189], [8.437, 10.338, 12.774], [1.417, 5.612, 10.865], [0.906, 4.978, 9.472], [0.345, 5.626, 13.743], [9.699, 6.757, 13.938], [4.187, 0.811, 5.986], [7.568, 8.087, 6.088], [6.368, 3.982, 8.164], [7.666, 4.291, 5.889], [4.778, 7.334, 12.748], [9.73, 7.758, 7.569], [4.702, 1.473, 12.106], [4.166, 2.169, 8.18], [7.84, 1.221, 13.107], [9.373, 4.705, 7.823], [7.942, 1.764, 14.636], [3.638, 0.538, 12.86], [2.669, 9.691, 12.859], [4.89, 8.663, 6.441], [1.523, 9.754, 13.949], [6.128, 8.781, 15.142], [7.075, 6.148, 10.102], [6.444, 5.682, 17.068], [8.627, 2.435, 12.268], [3.679, 10.112, 8.28], [10.27, 10.38, 7.296], [7.292, 10.302, 9.5], [9.988, 9.17, 8.31], [6.169, 7.696, 6.897], [6.127, 0.39, 8.461], [6.351, 7.669, 10.116], [4.148, 4.569, 11.673], [9.416, 6.224, 5.539], [9.2, 7.764, 6.034], [9.659, 3.187, 10.078], [2.556, 4.643, 11.459], [0.215, 5.448, 11.984], [10.266, 8.306, 11.27], [1.159, 8.548, 10.517], [8.571, 9.499, 8.987], [10.389, 3.931, 8.836], [4.672, 1.042, 10.536], [7.87, 1.15, 10.164], [7.116, 3.627, 10.599], [1.949, 7.088, 10.552], [6.766, 9.188, 10.587], [9.216, 4.729, 6.193], [3.746, 9.859, 6.659], [6.428, 7.874, 8.52], [5.076, 3.48, 6.031], [2.205, 9.547, 6.119], [0.645, 10.102, 5.963], [0.906, 2.618, 6.294], [0.977, 9.071, 8.93], [0.717, 1.18, 5.491], [4.857, 4.782, 10.236], [3.995, 2.358, 6.56], [5.842, 6.102, 6.598], [2.51, 2.918, 6.168], [4.596, 0.791, 8.942], [4.34, 3.062, 12.242], [0.59, 2.769, 7.914], [10.373, 3.712, 5.617], [2.11, 9.607, 11.307], [10.183, 8.895, 5.268], [5.238, 10.173, 15.091], [6.168, 1.358, 12.865], [4.539, 5.684, 12.82], [9.763, 4.584, 20.91], [6.305, 0.502, 17.149], [8.043, 4.586, 17.559], [7.896, 8.395, 18.42], [1.014, 0.449, 21.203], [6.263, 8.357, 22.3], [2.759, 3.11, 22.302], [6.263, 9.831, 20.91], [2.791, 0.661, 17.122], [9.802, 2.06, 18.628], [6.263, 1.858, 20.717], [0.99, 0.692, 19.039], [5.603, 8.203, 16.586], [4.511, 1.814, 22.675], [1.013, 1.819, 22.675], [4.501, 8.471, 18.786], [6.033, 1.682, 15.377], [9.763, 3.112, 22.302], [2.764, 9.834, 20.916], [9.76, 7.344, 18.598], [6.26, 3.109, 22.302], [8.026, 5.966, 19.101], [1.013, 7.067, 22.676], [9.766, 8.361, 22.304], [4.404, 9.86, 17.364], [2.763, 1.861, 20.717], [6.81, 2.987, 16.817], [4.513, 0.447, 21.202], [4.511, 5.695, 21.195], [8.27, 9.943, 17.225], [6.266, 7.107, 20.713], [4.462, 5.988, 19.056], [8.009, 1.814, 22.673], [1.097, 9.912, 17.451], [2.269, 3.327, 16.792], [2.821, 2.2, 18.479], [8.014, 7.064, 22.669], [1.012, 5.7, 21.199], [6.107, 7.084, 18.482], [1.009, 4.261, 22.728], [8.129, 0.648, 18.985], [9.731, 3.433, 17.032], [1.009, 3.252, 18.954], [4.512, 4.255, 22.723], [0.935, 4.665, 17.476], [0.938, 5.959, 19.084], [9.769, 1.863, 20.718], [2.764, 8.359, 22.302], [2.383, 6.03, 16.972], [8.023, 3.215, 19.028], [7.719, 9.071, 15.389], [9.954, 8.678, 16.893], [8.011, 4.256, 22.724], [9.892, 0.703, 17.01], [9.765, 9.834, 20.915], [4.546, 0.656, 19.038], [9.656, 5.964, 17.075], [6.262, 4.581, 20.91], [2.78, 7.218, 18.55], [4.609, 3.116, 18.416], [4.514, 7.062, 22.669], [2.762, 7.11, 20.715], [9.774, 7.113, 20.716], [2.71, 8.669, 16.917], [8.012, 5.696, 21.198], [1.032, 8.473, 18.86], [2.76, 4.583, 20.913], [8.013, 0.445, 21.202], [4.515, 9.504, 22.727], [8.012, 9.506, 22.728], [1.015, 9.509, 22.732], [6.28, 2.017, 18.635], [9.993, 9.05, 13.459], [9.112, 7.261, 15.679], [2.766, 3.947, 14.71], [9.624, 2.744, 15.278], [5.1, 4.204, 16.891], [5.916, 7.77, 13.846], [4.69, 2.977, 15.137], [9.356, 6.821, 11.862], [1.817, 6.019, 14.191], [2.379, 7.27, 15.485], [10.161, 3.534, 12.466], [3.539, 8.298, 13.093], [5.139, 7.479, 11.166]]}, "structure_after_r2SCAN": {"cell_angstrom": [10.5, 10.5, 28.0], "elements": "Si Si Si O O Si O Si O O O O O Si O Si O Si O O O Si O O Si O O O O O Si Si Si O Si Si O Si O O O O Si O Si O O O O O Si Si O O O Si Si O O O Si O O Si O O O O O O O O O O Hf O Hf Hf Hf O O Hf O O O O O O Hf Hf O Hf Hf O O Hf Hf O O Hf Hf Hf O O O Hf O Hf O Hf Hf O O O O O Hf O O Hf O O O O O O O O O O Hf O O O O O Hf O O Hf O O O Hf Ca Li Ca Li Li O O Li O Li Li O O", "tags": "0111111110000101010111011111001000110011111001111100000000010000100101112111222211211221122121221212212121112212111211221111212112112221212222211111111111111", "positions_angstrom": [[6.223, 4.49, 6.636], [6.36, 4.681, 9.668], [8.304, 2.566, 10.682], [0.103, 3.936, 14.1], [8.436, 10.274, 12.657], [1.412, 5.576, 10.814], [0.904, 5.012, 9.393], [0.342, 5.49, 13.643], [9.688, 6.607, 13.857], [4.187, 0.811, 5.986], [7.568, 8.087, 6.088], [6.368, 3.982, 8.164], [7.666, 4.291, 5.889], [4.688, 7.269, 12.644], [9.73, 7.758, 7.569], [4.654, 1.411, 12.103], [4.166, 2.169, 8.18], [7.816, 1.134, 13.045], [9.373, 4.705, 7.823], [7.883, 1.61, 14.588], [3.58, 0.49, 12.854], [2.613, 9.639, 12.84], [4.89, 8.663, 6.441], [1.432, 9.7, 13.889], [6.093, 8.558, 15.015], [7.022, 6.146, 10.107], [6.362, 5.331, 16.965], [8.611, 2.385, 12.26], [3.679, 10.112, 8.28], [10.27, 10.38, 7.296], [7.287, 10.294, 9.502], [9.988, 9.17, 8.31], [6.169, 7.696, 6.897], [6.127, 0.39, 8.461], [6.306, 7.668, 10.105], [4.097, 4.486, 11.612], [9.416, 6.224, 5.539], [9.2, 7.764, 6.034], [9.675, 3.179, 10.084], [2.52, 4.536, 11.337], [0.195, 5.354, 11.895], [10.26, 8.245, 11.254], [1.151, 8.511, 10.513], [8.571, 9.499, 8.987], [10.389, 3.931, 8.836], [4.632, 1.0, 10.53], [7.864, 1.161, 10.125], [7.14, 3.641, 10.598], [1.96, 7.057, 10.546], [6.737, 9.18, 10.577], [9.216, 4.729, 6.193], [3.746, 9.859, 6.659], [6.428, 7.874, 8.52], [5.076, 3.48, 6.031], [2.205, 9.547, 6.119], [0.645, 10.102, 5.963], [0.906, 2.618, 6.294], [0.977, 9.071, 8.93], [0.717, 1.18, 5.491], [4.835, 4.7, 10.19], [3.995, 2.358, 6.56], [5.842, 6.102, 6.598], [2.51, 2.918, 6.168], [4.596, 0.791, 8.942], [4.316, 3.003, 12.219], [0.59, 2.769, 7.914], [10.373, 3.712, 5.617], [2.103, 9.582, 11.275], [10.183, 8.895, 5.268], [5.175, 9.919, 14.954], [6.141, 1.248, 12.797], [4.464, 5.632, 12.713], [9.669, 4.168, 20.804], [6.226, 0.159, 17.046], [7.945, 4.208, 17.473], [7.813, 7.999, 18.325], [0.92, 0.032, 21.097], [6.168, 7.941, 22.194], [2.664, 2.694, 22.196], [6.168, 9.415, 20.805], [2.698, 0.26, 17.027], [9.696, 1.663, 18.532], [6.168, 1.442, 20.611], [0.901, 0.293, 18.935], [5.59, 7.907, 16.435], [4.416, 1.398, 22.569], [0.918, 1.403, 22.569], [4.425, 8.069, 18.645], [5.957, 1.414, 15.295], [9.668, 2.696, 22.196], [2.67, 9.418, 20.81], [9.677, 6.947, 18.499], [6.165, 2.693, 22.196], [7.942, 5.572, 19.001], [0.918, 6.651, 22.57], [9.671, 7.945, 22.198], [4.322, 9.49, 17.26], [2.669, 1.445, 20.611], [6.685, 2.654, 16.765], [4.418, 0.031, 21.096], [4.416, 5.279, 21.09], [8.164, 9.571, 17.155], [6.171, 6.691, 20.607], [4.375, 5.59, 18.931], [7.914, 1.398, 22.567], [1.007, 9.51, 17.359], [2.147, 2.912, 16.7], [2.705, 1.791, 18.388], [7.919, 6.648, 22.563], [0.918, 5.284, 21.093], [6.03, 6.71, 18.386], [0.914, 3.845, 22.623], [8.024, 0.253, 18.894], [9.63, 3.041, 16.928], [0.897, 2.854, 18.869], [4.417, 3.839, 22.617], [0.821, 4.247, 17.393], [0.86, 5.559, 18.969], [9.674, 1.447, 20.613], [2.669, 7.943, 22.196], [2.299, 5.595, 16.83], [7.937, 2.825, 18.937], [7.685, 8.854, 15.235], [9.857, 8.286, 16.802], [7.916, 3.84, 22.619], [9.789, 0.298, 16.931], [9.671, 9.417, 20.809], [4.461, 0.248, 18.929], [9.564, 5.578, 16.971], [6.167, 4.165, 20.804], [2.702, 6.797, 18.435], [4.486, 2.716, 18.348], [4.42, 6.646, 22.563], [2.667, 6.694, 20.609], [9.679, 6.697, 20.61], [2.633, 8.264, 16.819], [7.917, 5.28, 21.092], [0.95, 8.067, 18.758], [2.665, 4.167, 20.808], [7.918, 0.029, 21.096], [4.42, 9.088, 22.621], [7.917, 9.089, 22.622], [0.92, 9.093, 22.626], [6.172, 1.639, 18.551], [9.888, 8.943, 13.51], [9.063, 6.918, 15.61], [2.734, 3.801, 14.75], [9.544, 2.582, 15.114], [5.013, 3.866, 16.883], [5.898, 7.611, 13.681], [4.611, 2.698, 15.06], [9.354, 6.738, 11.834], [1.831, 5.877, 14.025], [2.348, 6.944, 15.454], [10.263, 3.366, 12.361], [3.481, 8.243, 13.053], [5.026, 7.479, 11.06]]}, "run_times": ["melt and quench of 2 cells with the learned potential PET-MAD, 64 runs (157 atoms): 1,968 to 5,883 s each on 4 vCPUs (AMD EPYC, Intel Xeon).", "r²SCAN relaxation, 127 runs (157 atoms): 94 to 970 s each on 16 vCPUs (AMD EPYC, Intel Xeon).", "HSE06 single point, 4 runs (157 atoms): 369 to 795 s each on 16 vCPUs (AMD EPYC, Intel Xeon)."]}